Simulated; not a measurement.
{"formula": "Sb8Te3", "space_group": "R-3m", "property": "surface energy and work function", "of": {"face": "(0 1 -1 2)", "terminations": ["Sb, with Sb at 0.36 Å and Te at 0.71 Å beneath it as cut", "Sb, with Sb at 0.31 Å and Te at 0.64 Å beneath it as cut"]}, "method": {"name": "r²SCAN+rVV10 on a slab", "program": "dft", "known_error": "In our r²SCAN tests, work functions were 0.2 eV too low on average and up to 0.7 (37 faces of 16 crystals), and five elements' mean surface energies within 21% of measurement; compounds' are untested."}, "notes": ["The surface stress is rough: in our test on one face of a metal, it went from 0.8 to 1.9 N/m with the mesh and the thickness.", "Layers, chains or molecules can stay where the learned potential left them, with forces under the limit, so the outer atoms' moves are unsure.", "The cut breaks 5.3 Sb–Te (3.01 to 3.17 Å) and 3.2 Sb–Sb (2.91 to 2.92 Å) bonds per nm², besides 3.2 Sb–Sb (3.40 Å) and 3.2 Sb–Te (3.56 Å) contacts, for the two new faces together.", "The slab's two sides differ, so its energy and stress are their means, and any pair of numbers is in the order of the terminations.", "The slab is bare and stoichiometric. A learned potential (PET-OMat) chose its cut and starting positions, from which r²SCAN+rVV10 relaxed it, with its middle held. A reconstruction may have been missed, and no other thickness was tried.", "The values leave out spin–orbit coupling."], "values": {"mean_surface_energy_J_per_m2": 0.51, "work_function_eV": [4.55, 4.32], "mean_tensile_surface_stress_averaged_over_directions_N_per_m": 1.0, "outer_atoms_move_out_from_slab_middle_A": [{"Sb": -0.26}, {"Sb": -0.06}]}, "structure": {"cell": {"a": 4.313, "c": 64.72}, "sites": [["Sb", "6c", 0, 0, 0.0958], ["Sb", "6c", 0, 0, 0.1784], ["Sb", "6c", 0, 0, 0.3636], ["Sb", "6c", 0, 0, 0.4526], ["Te", "3a", 0, 0, 0], ["Te", "6c", 0, 0, 0.277]], "relaxed_in": "r²SCAN+rVV10", "starting_structure": "a calculated one from the Materials Project", "slab": {"atoms": 33, "thickness_A": 11.1, "surface_cell": {"a": 4.31, "b": 21.72, "gamma": 90.0}}}, "ground_state": {"method": "r²SCAN+rVV10", "program": "dft", "energy_above_hull_meV_per_atom": 4, "magnetic_order": "none"}, "notes_on_the_results": {"notes": ["Another cut of this face gives 0.51 J/m², as the mean of its two sides.", "The remaining notes are on the crystal's structure and ground state.", "Spin–orbit coupling takes the ground state's density of states at the Fermi level from 0.06 to 0.03 per eV per atom."]}, "run_times": {"this_property": ["The learned potential PET-OMat, first guess at the structure, which DFT may not use (11 atoms): 6 s on 4 vCPUs (AMD EPYC).", "The learned potential PET-OMat, screening and relaxations of candidate slabs, 3 runs (at most 128 atoms): from 70 s (1 face) to 4.3 min (15 faces) on 16 vCPUs, summing to 7.5 min.", "r²SCAN+rVV10 relaxation in a fixed cell, 4 runs (cell with vacuum): from 14 s (11 atoms, 81 k-points, 5 steps) to 2.3 min (33 atoms, 18 k-points, 7 steps) on 16 vCPUs (AMD EPYC), summing to 6.3 min.", "r²SCAN+rVV10 single point, 5 runs: from 10 s (11 atoms, 169 k-points, cell with vacuum) to 65 s (33 atoms, 39 k-points, cell with vacuum) on 16 vCPUs (AMD EPYC), summing to 3.8 min.", "r²SCAN+rVV10 single point (11 atoms, 741 k-points): 4.9 min on 4 vCPUs (Intel Xeon Platinum 8175M).", "r²SCAN+rVV10 single point (11 atoms, 676 k-points): 79 s on 4 vCPUs (AMD EPYC).", "Together these used 5.1 vCPU-hours.", "These runs were for 4 cuts of its faces together."]}}